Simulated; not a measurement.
{"formula": "Cs2PuI6", "space_group": "Fm-3m", "property": "refractive index and optical absorption", "method": {"name": "r²SCAN+rVV10 by independent particles, moved to HSE06's gap, without excitons, local fields, phonons or spin–orbit coupling", "program": "dft", "known_error": "We have no test on magnets, and in our tests on 54 other crystals with direct gaps over 1.2 eV, it missed the refractive index measured below the gap by 3% on average."}, "notes": ["Spin–orbit coupling, which is left out, splits a partly filled f shell, and may change the gap and this spectrum markedly.", "The onsets share the error of HSE06's gap. We have no test on such magnets, and in our tests on four magnetic dioxides of actinides HSE06 missed the measured gap by 0.3 eV on average.", "The remaining notes are on the crystal's structure and ground state.", "A partly filled 5f shell has several states in r²SCAN, and a calculation can end in one that is up to 0.1 eV per atom above the lowest, with another gap and another ranking of the magnetic orders.", "r²SCAN puts the filled 5f levels of plutonium too high and the empty ones too low, so the real gap may be much wider than r²SCAN's, as it was by 1.5 to 2 eV in our tests of three dioxides.", "r²SCAN+rVV10 can choose the wrong magnetic order, or give one to a crystal that really has none."], "caution": "Some of these results are doubtful; see the notes after them.", "structure": {"cell": {"a": 11.77}, "sites": [["Cs", "8c", 0.25, 0.25, 0.25], ["Pu", "4a", 0, 0, 0], ["I", "24e", 0.2533, 0, 0]], "relaxed_in": "r²SCAN+rVV10", "starting_structure": "a calculated one from the Alexandria database"}, "values": {"refractive_index_at_long_wavelengths": 2.16, "electronic_permittivity": 4.68, "refractive_index_at_589_nm": 2.09, "abbe_number": null, "onset_of_direct_absorption_at_1_per_μm_eV": 1.45, "onset_above_band_gap_eV": 0.11, "onset_of_direct_absorption_at_10_per_μm_eV": 1.75, "direct_absorption_at_589_nm_per_μm": 13, "efficiency_of_an_ideal_solar_cell_0.5_μm_thick_by_direct_absorption_percent": 29.2}, "ground_state": {"method": "r²SCAN+rVV10", "program": "dft", "energy_above_hull_meV_per_atom": 7, "magnetic_order": "antiferromagnetic"}, "notes_on_the_results": {"notes": ["Every transition is moved up by 0.73 eV, which makes the least direct gap 1.39 eV, as in HSE06. The band gap in HSE06 is 1.34 eV, and without phonons nothing is absorbed between the two.", "The transition across r²SCAN+rVV10's least direct gap is forbidden or nearly so: its Kane energy 2|p|²/m is under 0.01 eV. No transition at that point up to 3.0 eV higher has a mean Kane energy of 1 eV.", "Some polarisation reaches 1 per μm at 1.43 eV, and at 1.63 eV all of them do, a spread of 0.19 eV.", "Up to 8 eV, the mean ε₂, smoothed by 0.1 eV, has peaks of 2.4 at 2.0 eV, 1.9 at 3.0 eV, 2.7 at 4.6 eV and 2.4 at 5.7 eV.", "Light of 589 nm lies above the direct gap, so the index there is the real part of a complex one, which we haven't tested and which can change fast with the wavelength. The mean index doesn't rise from 656 nm to 486, where it is 2.38 and 2.21, so it has no Abbe number.", "Sunlight (AM1.5G) offers 35.1 mA/cm² above the band gap of 1.34 eV, of which a film 500 nm thick on a mirror, with no reflection at its front, absorbs 30.5 by direct transitions. With only the radiative loss of a perfect absorber with that gap, a film's efficiency would be 29.2%. That is as uncertain as the absorption near the edge.", "The shift exceeds the gap that it corrects, so the strength of the absorption near the edge is uncertain. Where that absorption is strong, the index is uncertain too, even at long wavelengths. In a magnet one shift for all transitions is crude, and those within an ion's own shell, which colour many such crystals, are missing. Its magnetic order, with its orbitals, has less symmetry than the given structure, and so adds to any difference between polarisations. Domains, or warmth, would average that part out. With Pu, spin–orbit coupling could lower the edge by anything from almost nothing to about 1.2 eV, and no value from this spectrum is corrected for that. If p, d or f levels of Pu and I form a band edge, spin–orbit coupling mixes them, which can brighten a weak or forbidden transition, though not one that parity forbids, and can shrink the spread between polarisations. r²SCAN+rVV10 misplaces the f levels of Pu, so the transitions from or to them are unreliable.", "The order of its spins splits polarisations that the given structure makes alike, so the spread of the onsets is unsure, and the birefringence may owe something to that order.", "The remaining notes are on the crystal's structure and ground state.", "The crystal lies 7 meV per atom above another structure of this formula, one built by analogy with a form of Cs₂PuCl₆, in space group P-3m1.", "The ground state's moments on plutonium are the spins alone, without the orbital moments that spin–orbit coupling brings. The real moments on plutonium, and their order, may be quite different, or they may vanish.", "In its magnetic order, a distortion strains the crystal by up to 0.8%, which is averaged out in the structure that is given.", "The ground state's band edges weren't searched for again with spin–orbit coupling, so its gap with that may be too wide."]}, "run_times": {"this_property": ["HSE06 single point with band energies, 2 runs (18 atoms, 16 k-points, bands at 3 k-points, spin-polarised): 15 to 35 min each on 32 vCPUs (Intel Xeon).", "PBEsol+U single point, 2 runs (18 atoms, 4 k-points, spin-polarised): 49 to 75 s each on 4 vCPUs (Intel Xeon).", "PBEsol+U search for the lowest filling of the orbitals (18 atoms, 4 k-points, spin-polarised, light settings): 8.1 min on 16 vCPUs (AMD EPYC).", "r²SCAN+rVV10 single point with independent-particle optics, 2 runs (18 atoms, 49 k-points, spin-polarised): 39 s (1 k-point for the optics, 58 empty bands) and 14 min (157 empty bands, k·p interpolation between the k-points) on 16 vCPUs (AMD EPYC).", "Together these used 33 vCPU-hours."]}}